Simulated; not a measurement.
{"formula": "Ti2AuC", "space_group": "Cmcm", "property": "relaxed structure and formation energy", "method": {"name": "r²SCAN", "program": "our DFT code", "known_error": "On alloys and other crystals with few anions or none in our tests, it missed measured formation enthalpies by 0.05 eV per atom and volumes by 1.5% on average. Its competing phases and elements may have used any of our builds. Put on one zero, their energies agreed within 0.13 meV per atom in nine of ten, but about one magnetic run in fifty ended in another state."}, "notes": ["A learned potential took the relaxation's first steps, and DFT finished it. No distortion of lower symmetry was looked for, except any that an order of spins or orbitals brings, so the crystal may be unstable against one.", "The values with spin–orbit coupling rest on a further run, with no atom moved. All the others leave it out. In our tests on six compounds, our DFT code and VASP differed by 0.01 eV per atom on average in the coupling's effect on the formation energy.", "The hull is built from a list of measured and predicted phases of these elements, in the same method. Most of those were relaxed by a learned potential and then loosely by DFT, which in a few left the potential's cell as it was.", "In our tests the cohesive energies of 22 transition metals missed by 0.4 eV per atom on average, and a compound carries its elements' errors in proportion.", "The states at the Fermi level are averaged over about 0.1 eV.", "A label such as Ti1 counts that element's sites, in the structure's order.", "The formation energy is relative to ω-Ti (lower in r²SCAN than its usual form), fcc Au and graphite.", "Our list of phases has no other structure of this formula, so none was compared."], "values": {"formation_energy_eV_per_atom": -0.765, "energy_above_hull_meV_per_atom": 1, "cohesive_energy_eV_per_atom": 5.87, "band_gap_eV": 0.0, "states_at_fermi_level_per_eV_per_atom": 0.66, "unenhanced_sommerfeld_coefficient_mJ_per_K2_per_mol_of_atoms": 1.55, "density_g_per_cm3": 9.21, "volume_Å3_per_atom": 13.74, "magnetic_order": "none", "formation_energy_with_spin_orbit_eV_per_atom": -0.783, "band_gap_with_spin_orbit_eV": 0.0, "states_at_fermi_level_with_spin_orbit_per_eV_per_atom": 0.67, "dimensions_of_bonding": 3, "is_polar": false, "nearest_neighbours_Å": {"Ti–C": 2.09, "Au–Au": 2.72}, "neighbours": {"Ti1": "2 C at 2.09 Å (92° apart), 6 Au (4 at 2.85 and 2 at 3.07 Å) and 7 Ti (1 at 2.91, 2 at 3.02 and 4 at 3.16 Å)", "Ti2": "4 C (2 at 2.10 and 2 at 2.20 Å), 1 Au at 2.76 Å and 11 Ti (5 at 2.91, 2 at 3.02 and 4 at 3.16 Å)", "Au": "4 Au (2 at 2.72 and 2 at 3.02 Å) and 7 Ti (1 at 2.76, 4 at 2.85 and 2 at 3.07 Å)", "C": "6 Ti (2 at 2.09, 2 at 2.10 and 2 at 2.20 Å) [CTi₆ octahedron, angles 85 to 95°]"}, "lowest_mixture_of_other_formulas": [{"formula": "Ti6C5", "space_group": "C2/m", "share_of_atoms": 0.423, "formation_energy_eV_per_atom": -0.984, "structure_is_from": "Alexandria"}, {"formula": "Ti3AuC", "space_group": "Pm-3m", "share_of_atoms": 0.288, "formation_energy_eV_per_atom": -0.721, "structure_is_from": "Alexandria"}, {"formula": "TiAu2", "space_group": "Cmcm", "share_of_atoms": 0.288, "formation_energy_eV_per_atom": -0.489, "structure_is_from": "our own calculations"}], "energy_above_that_mixture_meV_per_atom": 1}, "structure": {"cell": {"a": 3.018, "b": 16.671, "c": 4.368}, "sites": [["Ti", "4c", 0, 0.1114, 0.25], ["Ti", "4c", 0, 0.2859, 0.25], ["Au", "4c", 0, 0.4513, 0.25], ["C", "4c", 0, 0.6985, 0.25]], "relaxed_in": "r²SCAN", "before_relaxation": {"source": "a calculated one from the Open Quantum Materials Database", "space_group": "Cmcm", "cell": {"a": 3.026, "b": 16.862, "c": 4.376}, "sites": [["Ti", "4c", 0, 0.1124, 0.25], ["Ti", "4c", 0, 0.2855, 0.25], ["Au", "4c", 0, 0.4506, 0.25], ["C", "4c", 0, 0.6987, 0.25]]}}, "notes_on_the_results": {"notes": ["Through its 2 C, Ti1 shares an edge with 1 Ti, and corners with 8 Ti (Ti–C–Ti 92 to 180°). Through its 4 C, Ti2 shares edges with 5 Ti, and corners with 10 Ti (Ti–C–Ti 92 to 180°). That count leaves out Au.", "The relaxed crystal is itself among the listed phases, one from OQMD.", "No lower state came from starting with parallel or opposed spins."]}, "run_times": {"relaxation_and_ground_state": ["The learned potential PET-MAD, first guess at the structure, which DFT may not use (8 atoms): 10 s on 4 vCPUs (AMD EPYC).", "Our DFT code, r²SCAN single point, 9 runs (8 atoms): from 9 s (336 k-points, light settings) to 25 s (336 k-points, spin-polarised, light settings) on 4 vCPUs (AMD EPYC), summing to 2.5 min.", "Our DFT code, r²SCAN single point, 2 runs (16 atoms, 168 k-points, spin-polarised, light settings): 12 to 14 s each on 16 vCPUs (AMD EPYC).", "Our DFT code, r²SCAN relaxation (8 atoms, 384 k-points, 7 steps): 9 s on 16 vCPUs (AMD EPYC).", "Our DFT code, r²SCAN single point with band energies (8 atoms, 450 k-points, bands at 346 k-points): 10 s on 16 vCPUs (AMD EPYC).", "Our DFT code, r²SCAN single point with density of states (8 atoms, 200 k-points, 1,600-point k-mesh for the density of states): 10 s on 16 vCPUs (AMD EPYC).", "Our DFT code, r²SCAN+SOC single point with density of states (8 atoms, 200 k-points, 1,600-point k-mesh for the density of states): 27 s on 16 vCPUs (AMD EPYC).", "Together these used 33 vCPU-minutes."]}}